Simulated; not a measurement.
{"formula": "HgCdBr4", "space_group": "P-4m2", "property": "Bader charges", "method": {"name": "r²SCAN+rVV10, with Bader's analysis of the density", "program": "our DFT code", "known_error": "In our tests on over 100 crystals, our DFT code's and VASP's mean charges of an element differed by 0.01 e in the median, and by about 0.3 e at most, in perchlorates, where our DFT code's match a calculation with all the electrons."}, "notes": ["Sites are numbered by element in the order of the structure's list, and are given only where an element's atoms differ by 0.05 e or more.", "A Bader charge is not an oxidation state: in a salt it's usually smaller, and in an alloy it also counts how the atoms share the space.", "Our own script averages the atoms' charges, and gives any maximum of the density on a bond between two like atoms of a non-metal or metalloid to those atoms.", "The values leave out spin–orbit coupling.", "The remaining notes are on the crystal's structure and ground state.", "The gap of a halide in r²SCAN+rVV10 is typically 25 to 35% too narrow, by our tests.", "With spin–orbit coupling a gap in r²SCAN+rVV10 is usually too narrow, so it needn't be nearer the real one than the gap without."], "structure": {"cell": {"a": 4.162, "c": 11.249}, "sites": [["Hg", "1a", 0, 0, 0], ["Cd", "1c", 0.5, 0.5, 0.5], ["Br", "2g", 0, 0.5, 0.1449], ["Br", "2g", 0, 0.5, 0.6406]], "relaxed_in": "r²SCAN+rVV10", "starting_structure": "a calculated one from the Open Quantum Materials Database"}, "values": {"mean_charges_e": {"Hg": 0.7, "Cd": 1.02, "Br": -0.43}, "charges_of_unlike_sites_e": {"Br1": -0.35, "Br2": -0.51}, "mean_basin_volumes_Å3": {"Hg": 25.9, "Cd": 21.1, "Br": 37.0}}, "ground_state": {"method": "r²SCAN+rVV10", "program": "our DFT code", "energy_above_hull_meV_per_atom": 66, "magnetic_order": "none"}, "run_times": {"this_property": ["Our DFT code, r²SCAN+rVV10 single point with Bader charges (6 atoms, 196 k-points): 18 s on 4 vCPUs (Intel Xeon)."]}}